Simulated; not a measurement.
{"material": "amorphous Mg₀.₈La₀.₂O₁.₁ on GaN", "family": "amorphous insulators on GaN and silicon carbide", "design": {"channel": "GaN", "host": "Mg", "guest": "La", "share": 0.2, "nitrogen": 0}, "what": "band alignment of amorphous Mg₀.₈La₀.₂O₁.₁ on GaN(0001)", "method": "The line-up is the mean of 10 stacks in r²SCAN, and the insulator's edges are the median of 6 vibrating cells in dielectric-dependent PBE0. All were quenched with the learned potential PET-MAD. The channel's edges are HSE06's, with spin–orbit coupling. The code is our DFT code, but for the channel's lattice and spin–orbit shift and the permittivity, which are VASP's. The interfaces are abrupt, with no interlayer. A stack has a gap if r²SCAN gives it over 0.3 eV at its one k-point. The others are averaged in, and the barriers are unsound if they are the majority. The optical permittivity is from r²SCAN in VASP.", "check_against_measurements": {"summary": "Barriers for holes were compared with 18 photoemission values from three groups, mostly of simple oxides on GaN. A change of insulator within one group's values was 0.63 eV off, against 1.03 eV for predicting no change, but among the metal oxides alone it was hardly better than predicting no change. Barriers for electrons failed the same check (1.6 eV off, no better than no change), and oxynitrides, the interface's own dipole and the other properties are unchecked.", "properties": {"barrier for holes": {"bar": "missed, with an error in a change of 0.63 eV, where 0.5 was allowed and predicting no change gives 1.03", "least_change_taken_as_resolved": "0.65 eV"}}, "failed": {"barrier for electrons": "an error in a change of 1.63 eV, against a bar of 0.50 and 1.60 for predicting no change"}}, "known_limit": "Against 12 measured cases on GaN and SiC, ten of this method's conduction edges were within about 0.8 eV, as often high as low. MgO's was about 3 eV too low, and that of an oxide of Al and Ti 1.5 eV too high. So a change in the barrier for electrons between insulators was no better than predicting none.", "caveats": ["By our own rule, a cell is partly crystallised if its cations' strongest Bragg peak is over half a perfect crystal's. Glassy ones have 0.15 to 0.4 of it, and some lie between.", "The hybrid's gaps of these glasses can miss those of real films by about 2 eV either way. Silica's is 9.9 eV against a measured 8.9 (Afanas'ev and Stesmans, 2000), and MgO's barriers on GaN are 2.3 eV for holes and 0.1 for electrons, against a measured 1.2 and 2.8 (Supardan and colleagues, 2019)."], "why_null": "On GaN, this method put the conduction edge about 3 eV too low for MgO, and 1.5 eV too high for an oxide of Al and Ti, so it gives no barrier for electrons for insulators like those.", "against_photoemission": "This very pair wasn't compared. In the check's MgO on GaN, the insulator's conduction edge over the channel's valence edge is 2.91 eV below one group's measured value, and the barrier for holes is 1.12 eV above one group's measured value. This design may miss by another amount.", "percent_of_stacks_with_a_gap": 100.0, "channel_gap_ev": 3.154, "values": {"electron_barrier_ev": null, "hole_barrier_ev": 1.336, "insulator_gap_ev": 5.429, "density_g_cm3": 3.925, "optical_permittivity": 3.282}, "standard_errors_of_sampling": {"electron_barrier_ev": null, "hole_barrier_ev": 0.093, "insulator_gap_ev": 0.061, "density_g_cm3": 0.014, "optical_permittivity": 0.012}, "partly_crystallised_but_counted_with_the_rest": {"stacks": "0 of 10", "cells_of_the_glass": "0 of 6"}, "definitions": "The barrier for holes is the channel's valence edge less the insulator's, and that for electrons is the insulator's conduction edge less the channel's. By our own rule, the glass's valence edge passes over one filled level for every 20 anions, which in oxides usually puts it 0.2 to 0.7 eV under the highest, and with nitrogen can put it further. Its conduction edge passes over up to as many empty levels that are spread over fewer than ten atoms.", "run_times": ["r²SCAN and HSE06 on the channel's crystal in our DFT code (4 atoms): 11 s on 16 vCPUs (Intel Xeon).", "melt, quench and vibrations of the glass with PET-MAD, 6 runs (126 atoms): 1,002 to 2,464 s each on 4 vCPUs (AMD EPYC, Intel Xeon).", "r²SCAN relaxation of the glass in our DFT code, 6 runs (126 atoms): 178 to 383 s each on 16 vCPUs (AMD EPYC, Intel Xeon).", "levels of the glass in our DFT code, once with HSE06 and twice with dielectric-dependent PBE0, 6 runs (126 atoms): 284 to 640 s each on 16 vCPUs (AMD EPYC, Intel Xeon).", "melt and quench of the insulator on the channel with PET-MAD, 10 runs (303 atoms): 754 to 2,238 s each on 16 vCPUs (AMD EPYC, Intel Xeon).", "r²SCAN relaxation of the stack in our DFT code, 10 runs (393 atoms): 368 to 1,108 s each on 16 vCPUs (AMD EPYC, Intel Xeon)."]}